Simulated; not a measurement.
{"formula": "RuTa2O7F", "space_group": "Cmmm", "property": "band gap and magnetic moments under pressure", "method": {"name": "r²SCAN, from cells of slightly less and more volume with the shape and atoms relaxed, at 0 K", "program": "dft", "known_error": "In our tests of r²SCAN on nine mostly stiff crystals without moments, the gap's dE/d ln V was on average 1.0 eV from the measured one and its dE/dP 7 meV per GPa, though a soft crystal's error per GPa can be many times that, and those tests say nothing of a magnet's slopes."}, "notes": ["The slopes leave out spin–orbit coupling, which can change them.", "The remaining notes are on the crystal's structure and ground state.", "The magnetic orders were compared without spin–orbit coupling, which is strong on Ru, and can change which is lowest.", "r²SCAN can choose the wrong magnetic order, or give one to a crystal that really has none."], "caution": "Some of these results are doubtful; see the notes after them.", "values": {"gap_slope_with_pressure_meV_per_GPa": 0.4, "gap_slope_with_log_volume_eV": -0.1, "least_direct_gap_slope_with_log_volume_eV": -0.37, "log_moment_slope_with_log_volume": 0.33, "hydrostatic_bulk_modulus_GPa": 240}, "structure": {"cell": {"a": 6.441, "b": 10.538, "c": 3.794}, "sites": [["Ru", "2a", 0, 0, 0], ["Ta", "4i", 0, 0.3034, 0], ["O", "2d", 0, 0, 0.5], ["O", "4j", 0, 0.3201, 0.5], ["O", "8p", 0.1873, 0.1464, 0], ["F", "2b", 0.5, 0, 0]], "relaxed_in": "r²SCAN", "starting_structure": "a calculated one, made by putting other elements into a structure from the Materials Project or the Crystallography Open Database and relaxing it with the learned potential PET-OMat"}, "ground_state": {"method": "r²SCAN", "program": "dft", "energy_above_hull_meV_per_atom": 15, "band_gap_eV": 0.5, "band_gap_with_spin_orbit_eV": 0.48, "magnetic_order": "antiferromagnetic"}, "notes_on_the_results": {"notes": ["With 2% less and more volume (steps of 0.02 in ln V), and the shape and atoms relaxed, in the same magnetic order, the pressure changes by +5.01 and −4.58 GPa, which is a bulk modulus of 240 GPa. Each 1% of volume changes a by 0.39%, b by 0.31% and c by 0.29%.", "The r²SCAN gap changes by +2 meV when squeezed and by −2 meV when stretched, so dE/d ln V is −0.10 eV and dE/dP is 0.4 meV per GPa.", "The least direct gap changes by +7 meV when squeezed and by −8 meV when stretched, so its dE/d ln V is −0.37 eV and its dE/dP is 1.5 meV per GPa.", "The integral of the spin density's size, which is 0.21 μB per atom, changes by −0.66% when squeezed and by +0.65% when stretched, so d ln m/d ln V is 0.33.", "A slope of under 1 eV in the volume is within the method's error, so even its sign is unsure.", "The remaining notes are on the crystal's structure and ground state.", "Without a U, the gap in r²SCAN of a compound with moments on an open d shell can be several times too narrow."]}, "run_times": {"this_property": ["r²SCAN relaxation in a fixed cell, 8 runs (22 atoms, 144 k-points, spin-polarised): from 15 s (1 step) to 28 s (5 steps) on 16 vCPUs (AMD EPYC), summing to 2.8 min.", "r²SCAN single point with band energies, 3 runs (22 atoms, 144 k-points, bands at 38 k-points, spin-polarised): 8 to 12 s each on 16 vCPUs (AMD EPYC), summing to 31 s.", "Together these used 53 vCPU-minutes."]}}